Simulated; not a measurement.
{"formula": "TiB2", "space_group": "P6/mmm", "property": "the elastic constants, and the bulk, shear and Young's moduli", "method": {"name": "small strains, starting from the crystal as relaxed in r²SCAN", "program": "VASP 6.6.1", "run_in": "r²SCAN", "as_run": ["VASP strained the relaxed crystal, in r²SCAN."], "in_general": "The cell is strained slightly along each independent direction, its atoms are relaxed, and the elastic constants are read from the stresses, in the ground state's own method and magnetic order. The moduli are Hill's means for a dense polycrystal at 0 K. They say how a perfect crystal gives at first, and nothing of when it yields or breaks. Our DFT code, VASP or ABINIT gives the forces and stresses, and our own scripts fit the constants to them. Outside our DFT code they also relax the atoms, and they correct VASP's stress for its cutoff."}, "notes": ["VASP strained the relaxed crystal, in r²SCAN."], "structure": {"cell": {"a": 3.025, "c": 3.223}, "sites": [["Ti", "1a", 0, 0, 0], ["B", "2d", "1/3", "2/3", 0.5]], "relaxed_in": "r²SCAN", "starting_structure": "a measured one from the Crystallography Open Database"}, "values": {"bulk_modulus_in_GPa": 260, "shear_modulus_in_GPa": 266, "Young's_modulus_in_GPa": 595}, "notes_on_the_results": {"notes": ["Elastic constants in GPa (atoms relaxed under strains of about 2%, x along a and y in the plane of a and b): C₁₁ = 675, C₁₂ = 66.2, C₁₃ = 105, C₃₃ = 463, C₄₄ = 265.", "A polycrystal, by Hill's mean: bulk modulus 260 GPa, shear modulus 266 GPa, Young's modulus 595 GPa, Poisson's ratio 0.12."]}, "run_times": {"this_calculation": ["The learned potential PET-OMat, finite-difference Hessian to precondition DFT's relaxation, 4 runs (3 atoms): 1 to 12 s each on 4 vCPUs (AMD EPYC), summing to 26 s.", "VASP, r²SCAN relaxation in a fixed cell for the elastic constants, 4 runs (3 atoms, 13,248 k-points): from 43 s (1 step) to 7.0 min (2 steps) on 16 vCPUs, summing to 14 min.", "Together these used 3.8 vCPU-hours."]}}